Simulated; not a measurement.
{"formula": "KSrCu2Cl6", "space_group": "P-1", "property": "relaxed structure and formation energy", "method": {"name": "r²SCAN+rVV10", "program": "dft"}, "notes": ["A learned potential took the relaxation's first steps, and DFT finished it. No distortion of lower symmetry was looked for, except any that an order of spins or orbitals brings, so the crystal may be unstable against one.", "The hull is built from a list of measured and predicted phases of these elements, in the same method. Most of those were relaxed by a learned potential and then loosely by DFT, which in a few left the potential's cell as it was.", "In our tests the cohesive energies of 22 transition metals missed by 0.4 eV per atom on average, and a compound carries its elements' errors in proportion.", "The states at the Fermi level are averaged over about 0.1 eV.", "A label such as Cl1 counts that element's sites, in the structure's order.", "The formation energy is relative to bcc K, fcc Sr (ferromagnetic in r²SCAN+rVV10, unlike the real metal; the moments lower that metal by about 8 meV per Sr atom), fcc Cu and Cl₂ molecules.", "Our list of phases has no other structure of this formula, so none was compared.", "r²SCAN binds monovalent Cu in halides too weakly against divalent Cu and the metal, by 0.3 to 0.5 eV for each Cu atom in our tests against measurement. So it makes the real CuCl, CuBr and CuI unstable, and halides with less Cu too stable.", "Without a U, r²SCAN+rVV10 can turn an insulating oxide or halide with moments into a metal.", "r²SCAN+rVV10 can give a metal moments that are too large, or that the real one lacks, and can choose the wrong order."], "caution": "Some of these results are doubtful; see the notes after them.", "structure": {"cell": {"a": 6.738, "b": 7.114, "c": 7.775, "alpha": 91.81, "beta": 114.79, "gamma": 117.04}, "sites": [["K", "1a", 0, 0, 0], ["Sr", "1g", 0, 0.5, 0.5], ["Cu", "2i", 0.4985, 0.7636, 0.2701], ["Cl", "2i", 0.1892, 0.259, 0.7407], ["Cl", "2i", 0.2038, 0.4467, 0.2559], ["Cl", "2i", 0.4639, 0.9156, 0.7348]], "relaxed_in": "r²SCAN+rVV10", "before_relaxation": {"source": "a calculated one from the Alexandria database", "space_group": "R-3", "cell": {"a": 7.019, "c": 22.494}, "sites": [["K", "3a", 0, 0, 0], ["Sr", "3b", 0, 0, 0.5], ["Cu", "6c", 0, 0, 0.2432], ["Cl", "18f", 0.0103, 0.3603, 0.9121]]}}, "values": {"formation_energy_eV_per_atom": -1.621, "energy_above_hull_meV_per_atom": 104, "cohesive_energy_eV_per_atom": 3.52, "band_gap_eV": 0.0, "states_at_fermi_level_per_eV_per_atom": 0.93, "unenhanced_sommerfeld_coefficient_mJ_per_K2_per_mol_of_atoms": 2.19, "density_g_per_cm3": 2.67, "volume_Å3_per_atom": 28.98, "magnetic_order": "ferromagnetic", "kind_of_order_is_decided_in_this_method": false, "net_moment_μB_per_formula_unit": 1.0, "dimensions_of_bonding": 3, "is_polar": false, "nearest_neighbours_Å": {"Cu–Cl": 2.18, "Sr–Cl": 2.87, "K–Cl": 3.05}, "neighbours": {"K": "6 Cl (2 at 3.05 and 4 at 3.06 Å) [KCl₆ octahedron, angles 84 to 96°]", "Sr": "6 Cl (4 at 2.87 and 2 at 2.88 Å) [SrCl₆ octahedron, angles 87 to 93°]", "Cu": "3 Cl (2 at 2.18 and 1 at 2.22 Å) [CuCl₃ trigonal plane]", "Cl1": "1 Cu at 2.22 Å, 1 Sr at 2.87 Å and 1 K at 3.06 Å", "Cl2": "1 Cu at 2.18 Å, 1 Sr at 2.87 Å and 1 K at 3.05 Å", "Cl3": "1 Cu at 2.18 Å, 1 Sr at 2.88 Å and 1 K at 3.06 Å"}, "lowest_mixture_of_other_formulas": [{"formula": "KSr2Cl5", "space_group": "P2_1/c", "share_of_atoms": 0.4, "formation_energy_eV_per_atom": -2.785, "structure_is_from": "the Materials Project"}, {"formula": "Cu3Cl4", "space_group": "I-42m", "share_of_atoms": 0.35, "formation_energy_eV_per_atom": -0.725, "structure_is_from": "OQMD"}, {"formula": "KCuCl3", "space_group": "P2_1/c", "share_of_atoms": 0.25, "formation_energy_eV_per_atom": -1.425, "structure_is_from": "the Materials Project"}], "energy_above_that_mixture_meV_per_atom": 104}, "notes_on_the_results": {"notes": ["The crystal's relaxation began in space group R-3 with 10 atoms in the primitive cell, and didn't keep that symmetry.", "Through its 6 Cl, Sr shares corners with 6 Cu. Through its 3 Cl, Cu shares corners with 3 Sr. That count leaves out K.", "The magnetic order is undecided, since the lowest states are too close to rank with confidence.", "The starting structure's symmetry leaves electrons in a partly filled degenerate level, so strains that split it were tried too, and led to this state."], "on_the_method": {"known_error": "On compounds with a large volume per atom in our tests, it missed measured formation enthalpies by 0.06 eV per atom and volumes by 1.7% on average. Its competing phases and elements may have used any of our builds. Put on one zero, their energies agreed within 0.13 meV per atom in nine of ten, but about one magnetic run in fifty ended in another state."}}, "run_times": {"relaxation_and_ground_state": ["The learned potential PET-MAD, first guess at the structure, which DFT may not use (10 atoms): 11 s on 4 vCPUs (Intel Xeon).", "r²SCAN+rVV10 single point, 2 runs (10 atoms, spin-polarised): 26 s (4×4×4 k-mesh, light settings) and 51 s (36 k-points) on 4 vCPUs (Intel Xeon).", "r²SCAN+rVV10 single point, 11 runs (spin-polarised): from 13 s (10 atoms, 100 k-points, light settings) to 53 s (10 atoms, 7×7×7 k-mesh) on 16 vCPUs, summing to 4.4 min.", "r²SCAN+rVV10 relaxation, 2 runs (10 atoms, 162 k-points, spin-polarised): 49 s (2 steps) and 4.5 min (12 steps) on 16 vCPUs (Intel Xeon).", "r²SCAN+rVV10 single point (10 atoms, 100 k-points, light settings): 9 s on 4 vCPUs (Intel Xeon).", "r²SCAN+rVV10 single point, 21 runs (spin-polarised): from 10 s (20 atoms, 60 k-points, light settings) to 72 s (20 atoms, 168 k-points) on 16 vCPUs, summing to 10 min.", "r²SCAN+rVV10 relaxation, 4 runs (spin-polarised): from 38 s (20 atoms, 72 k-points, 8 steps) to 3.0 min (20 atoms, 72 k-points, 10 steps) on 16 vCPUs, summing to 7.3 min.", "r²SCAN+rVV10 single point with band energies, 2 runs (10 atoms, 336 k-points, spin-polarised): 56 s (bands at 7 k-points) and 1.7 min (bands at 394 k-points) on 16 vCPUs (Intel Xeon).", "Together these used 8.1 vCPU-hours."]}}